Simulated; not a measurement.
{"film": "amorphous ZnSnO₃", "guest": "K", "charge": "+1", "method": "Plane-wave PAW DFT in our DFT code, at Γ, in fixed periodic cells with one added atom of the guest. Many starts were proposed by a learned potential, and r²SCAN found every structure here, with a cutoff of 330 eV, coarse grids and a held total spin. Energies are single points at those structures, with a free spin and the program's search for lower electronic states, in r²SCAN, r²SCAN+rVV10 and PBEsol at 570 eV, and in HSE06 and DD-PBE0 at 510 eV. (The cutoffs are smooth, and the program's warnings quote their upper ends, 10% higher.) Another method may prefer another site, spin or path than r²SCAN's. DD-PBE0 is PBE0 with 1/ε∞ of exact exchange, here 0.24. A full shell with a wide gap was tested for a magnetic state only in r²SCAN. There is no spin–orbit coupling, and no thermal or zero-point term. A cell's highest filled and lowest empty Kohn–Sham levels are given where they lie at the guest, shifted for its images, which can put them outside the gap.", "cells": "The film is modelled by 6 periodic cells, with no surface, which were chosen from 8 for a low energy and a wide gap. First the learned potential PET-MAD-S 1.6 quenched them from the melt at a median rate of about 60 K/ps, with springs to keep hot anions from pairing. r²SCAN, in an earlier build of our DFT code, then aged each by keeping whichever of over 100 local disturbances lowered it, and r²SCAN+rVV10 relaxed it to zero stress. This record uses 2 of them.", "check_against_measurements": "This film and charge haven't been checked. In the method's main check, which it missed, singly charged ions' barriers in SiO₂ and As₂Se₃ were about a quarter too low. Six looser comparisons were from 56% too low to 31% too high, and four disputed or doubtful measurements were missed by factors of 2 to 9.", "known_errors": "Cells' barriers scatter by a median 21% of their mean. A missed chain leaves a barrier too high, and a missed site too low. Searched twice as hard from another seed, 11 barriers under 2.8 eV moved by a mean of 7% (37% at worst). Higher ones are usually too high: 11 moved by a mean of 12% (39% at worst), mostly downwards. The RPA, at r²SCAN's structures, differed from 113 full shells' barriers by a mean of 4%, and VASP's r²SCAN from 14 barriers by 1%. In cells four times as large, 9 barriers at charge +1 moved by a mean of 1.4%, and 3 other saddles weren't found again. Real films have rarer and deeper traps, and other defects, than a few small cells do.", "film_alone": {"atoms_in_a_cell": {"O": 63, "Sn": 21, "Zn": 21}, "density_g_per_cm3": 6.42, "r²SCAN_permittivity_at_Γ_as_a_median_of_three_cells": {"static": 15.03, "optical": 4.12}, "gap_at_Γ_eV": {"r²SCAN": 1.27, "r²SCAN+rVV10": 1.23, "PBEsol": 0.72, "HSE06": 2.41, "DD-PBE0": 3.04}}, "definitions": "A cell's barrier is the highest top on the lowest chain of hops found that takes the guest from its lowest site to a site at least 10 Å away, and counts from the lowest site. The search, in r²SCAN, pulled the guest from the low sites in many directions, ran elastic bands between some of them, converged the saddles that mattered, and relaxed to both sides of each. The other methods were run only at the first site and r²SCAN's one or two highest tops, so they can miss their own highest. It's that atom's own barrier, with no field and no other defect. The charge is the whole cell's, and the barrier has no correction for its images. The film's strain energy is that of its atoms as they stand, with the guest taken away, over the untouched film. Its lasting change compares the last site with the first, each emptied and relaxed. Two of the film's atoms count as bonded up to 0.33 Å over their covalent radii's sum, unless both are Si, Ge, B or P and they share two or more N, O or C neighbours. A bond is listed as broken or made only if their distance also changes by over 0.5 Å, and a metal's contacts with metals, Si or Ge aren't listed.", "this_charge's_mean_energy_over_the_stablest_at_mid-gap_eV": {"r²SCAN": 0.0, "HSE06": 0.0}, "mean_barrier_eV": {"r²SCAN": 2.59, "r²SCAN+rVV10": 2.59, "PBEsol": 2.42, "HSE06": 2.65, "DD-PBE0": 2.65}, "methods_spread_percent_of_r²SCAN's": 9, "methods_agree_on_the_cells'_order": true, "rates": {"about": "log₁₀ of the rate a second of such a move, from each method's mean barrier, with an assumed prefactor of 10¹³ a second, no field, and the film and the charge unchanged. An error of 0.2 eV is 1.5 powers of ten at 400 °C.", "100 °C": {"r²SCAN": -22.0, "r²SCAN+rVV10": -22.0, "PBEsol": -19.7, "HSE06": -22.8, "DD-PBE0": -22.8, "r²SCAN's_slowest_and_fastest_cells": [-29.7, -14.2]}, "400 °C": {"r²SCAN": -6.4, "r²SCAN+rVV10": -6.4, "PBEsol": -5.1, "HSE06": -6.8, "DD-PBE0": -6.8, "r²SCAN's_slowest_and_fastest_cells": [-10.7, -2.1]}}, "by_cell": {"cell 1": {"search": "4 paths that a learned potential proposed, 369 pulls and 28 bands met 103 sites and 25 converged saddles, in 11,103 force calls, until nothing was left to try.", "barrier_eV": {"r²SCAN": 2.01, "r²SCAN+rVV10": 2.04, "PBEsol": 1.95, "HSE06": 2.09, "DD-PBE0": 2.09}, "r²SCAN": {"lowest_site": {"film's_bonds_changed": {"broken": {"Zn–O": 7}, "made": {"Zn–O": 8}}, "neighbours_Å": "O 2.45, O 2.52, O 2.57, O 2.58, O 2.68, O 2.70, O 2.75, O 2.94", "guest's_Bader_charge_e": 0.82, "cell's_moment_μB": 0, "film's_strain_energy_eV": 2.37}, "highest_top": {"distance_from_the_lowest_site_Å": 2.8, "film's_bonds_changed_since_then": {"broken": {"Sn–O": 2, "Zn–O": 9}, "made": {"Zn–O": 7, "Sn–O": 2}}, "neighbours_Å": "O 2.30, O 2.43, O 2.43, O 2.51, O 2.53, O 2.61, Zn 2.63, Zn 2.73, Sn 2.75, O 2.87", "guest's_Bader_charge_e": 0.77, "cell's_moment_μB": 0, "film's_strain_energy_eV": 2.31}, "hops": [{"neighbours_at_the_top_Å": "O 2.30, O 2.38, O 2.40, O 2.46, O 2.74, O 3.10", "neighbours_there_Å": "O 2.33, O 2.38, O 2.42, O 2.46, O 2.52, O 2.68, Sn 2.72, Zn 2.73, Zn 2.83, O 3.00, O 3.00", "guest_moves_Å": 2.1, "film's_largest_move_Å": 3.3, "lesser_sites_passed": 4}, {"neighbours_at_the_top_Å": "O 2.30, O 2.43, O 2.43, O 2.51, O 2.53, O 2.61, Zn 2.63, Zn 2.73, Sn 2.75, O 2.87", "neighbours_there_Å": "O 2.49, O 2.54, O 2.55, O 2.58, O 2.64, Zn 2.64, O 2.68, Zn 2.85, O 2.87, O 3.21", "guest_moves_Å": 2.6, "film's_largest_move_Å": 1.5, "lesser_sites_passed": 1}, {"neighbours_at_the_top_Å": "O 2.44, O 2.47, O 2.51, O 2.51, O 2.60, Zn 2.77, Zn 2.82, O 3.13", "neighbours_there_Å": "O 2.43, O 2.45, O 2.50, O 2.58, O 2.63, Zn 2.76, O 2.82", "guest_moves_Å": 1.7, "film's_largest_move_Å": 1.3, "lesser_sites_passed": 1}, {"neighbours_at_the_top_Å": "O 2.31, O 2.36, O 2.61, O 2.61, O 2.69, O 2.93, O 3.08", "neighbours_there_Å": "O 2.40, O 2.43, O 2.44, O 2.59, O 2.64, O 2.68, Zn 2.88, O 2.93, O 3.23", "guest_moves_Å": 3.2, "film's_largest_move_Å": 1.8, "lesser_sites_passed": 1}, {"neighbours_at_the_top_Å": "O 2.27, O 2.38, O 2.59, O 2.73, O 2.75, Zn 2.75, O 2.76, O 2.80, Sn 2.82, Zn 2.92", "neighbours_there_Å": "O 2.48, O 2.64, O 2.67, O 2.70, O 2.73, Zn 2.84, O 2.89, O 2.93, O 2.94, Zn 2.98, O 3.00, Zn 3.00, Sn 3.03", "guest_moves_Å": 2.9, "film's_largest_move_Å": 1.8, "lesser_sites_passed": 3}, {"neighbours_at_the_top_Å": "O 2.33, O 2.55, Zn 2.56, O 2.63, O 2.65, O 2.78, O 2.92, O 3.18", "neighbours_there_Å": "O 2.41, O 2.48, O 2.60, O 2.63, O 2.64, O 2.71, Zn 2.71, O 2.87, O 2.94, Sn 3.03", "guest_moves_Å": 2.7, "film's_largest_move_Å": 1.9, "lesser_sites_passed": 3}], "film's_bonds_changed_at_the_end": {"broken": {"Zn–O": 12, "Sn–O": 1}, "made": {"Zn–O": 10, "Sn–O": 1}}, "lasting_change_in_the_film_eV": -1.18}}, "cell 2": {"search": "13 paths that a learned potential proposed, 210 pulls and 11 bands met 102 sites and 42 converged saddles, in 10,832 force calls, of which the last 4,859 gained little or nothing.", "barrier_eV": {"r²SCAN": 3.16, "r²SCAN+rVV10": 3.15, "PBEsol": 2.89, "HSE06": 3.22, "DD-PBE0": 3.21}, "r²SCAN": {"lowest_site": {"film's_bonds_changed": "none", "neighbours_Å": "O 2.48, O 2.61, O 2.62, O 2.64, O 2.66, O 2.69, O 2.69, O 2.83, Zn 2.88, O 2.94", "guest's_Bader_charge_e": 0.8, "cell's_moment_μB": 0, "film's_strain_energy_eV": 0.69}, "highest_top": {"distance_from_the_lowest_site_Å": 8.8, "film's_bonds_changed_since_then": {"broken": {"Zn–O": 4}, "made": {"Zn–O": 7}}, "neighbours_Å": "O 2.23, O 2.37, O 2.58, O 2.71, Sn 2.75, Zn 2.76, O 2.83, O 2.94", "guest's_Bader_charge_e": 0.79, "cell's_moment_μB": 0, "film's_strain_energy_eV": 3.0}, "hops": [{"top_eV": 2.68, "neighbours_at_the_top_Å": "O 2.38, O 2.41, O 2.48, O 2.52, O 3.00, O 3.17, O 3.19, O 3.20", "next_site_eV": 2.15, "neighbours_there_Å": "O 2.40, O 2.42, O 2.48, O 2.51, O 2.67, O 2.68, O 2.76, O 2.93", "guest_moves_Å": 3.7, "film's_largest_move_Å": 2.2}, {"top_eV": 2.74, "neighbours_at_the_top_Å": "O 2.34, O 2.47, O 2.65, Zn 2.69, O 2.75, O 2.81, O 2.94, Zn 2.97, O 3.16", "next_site_eV": 0.18, "neighbours_there_Å": "O 2.46, O 2.50, O 2.71, O 2.73, O 2.77, O 2.81, O 2.92, O 2.97", "guest_moves_Å": 4.1, "film's_largest_move_Å": 2.3, "lesser_sites_passed": 2}, {"top_eV": 2.98, "neighbours_at_the_top_Å": "O 2.27, O 2.47, O 2.52, O 2.52, Zn 2.70, Zn 2.72, Sn 2.76, O 2.78, O 2.97, O 3.09, O 3.26", "next_site_eV": 1.68, "neighbours_there_Å": "O 2.40, O 2.44, O 2.49, O 2.55, O 2.59, O 2.63, Zn 2.76, Zn 2.83", "guest_moves_Å": 6.1, "film's_largest_move_Å": 2.8, "lesser_sites_passed": 2}, {"top_eV": 2.88, "neighbours_at_the_top_Å": "O 2.37, O 2.43, O 2.52, O 2.52, O 2.54, Zn 2.58, Zn 2.71, Zn 2.76, O 2.79", "next_site_eV": 1.38, "neighbours_there_Å": "O 2.38, O 2.41, O 2.42, O 2.48, Zn 2.75, O 2.76, O 2.87, O 3.04", "guest_moves_Å": 2.6, "film's_largest_move_Å": 3.2, "lesser_sites_passed": 5}, {"top_eV": 3.16, "neighbours_at_the_top_Å": "O 2.23, O 2.37, O 2.58, O 2.71, Sn 2.75, Zn 2.76, O 2.83, O 2.94", "next_site_eV": 1.92, "neighbours_there_Å": "O 2.49, O 2.51, O 2.54, O 2.65, O 2.75, Zn 2.77, O 2.83, O 2.86, O 3.03, Zn 3.03", "guest_moves_Å": 4.2, "film's_largest_move_Å": 2.4, "lesser_sites_passed": 3}, {"top_eV": 2.32, "neighbours_at_the_top_Å": "O 2.35, O 2.39, O 2.47, O 2.56, O 2.68, Zn 2.71, O 2.80, O 2.85", "next_site_eV": 0.82, "neighbours_there_Å": "O 2.44, O 2.60, O 2.61, O 2.72, O 2.83, Zn 2.98, O 2.98, O 3.00, O 3.13, Zn 3.25, O 3.28", "guest_moves_Å": 2.3, "film's_largest_move_Å": 2.2}], "film's_bonds_changed_at_the_end": {"broken": {"Zn–O": 4}, "made": {"Zn–O": 6, "Sn–O": 1}}, "lasting_change_in_the_film_eV": 0.2}}}, "run_times": ["further relaxations at one charge, in r²SCAN at the searches' cutoff, in our DFT code, 2 runs (106 atoms): 1,441 to 2,050 s each on 8 vCPUs (AMD EPYC 9755, Intel Xeon).", "a stretch of the search for hops, in r²SCAN at the searches' cutoff, in our DFT code, 7 runs (106 atoms): 1,227 to 8,460 s each on 16 vCPUs (AMD EPYC, Intel Xeon, Intel Xeon 6975P-C).", "searches for saddles and their ends with a learned potential, and not DFT, 4 runs (106 atoms): 473 to 566 s each on one shared H100.", "saddles from proposed paths, in r²SCAN at the searches' cutoff, in our DFT code, 2 runs (106 atoms): 3,862 to 17,459 s each on 8 vCPUs (Intel Xeon).", "bands that could complete a lower chain, in r²SCAN at the searches' cutoff, in our DFT code, 2 runs (106 atoms): 23 to 34 s each on one H100.", "a stretch of the search for hops, in r²SCAN at the searches' cutoff, in our DFT code (106 atoms): 438 s on one H100.", "single points in r²SCAN, with the search for lower states, in our DFT code, 8 runs (105 to 106 atoms): 48 to 710 s each on 8 vCPUs (AMD EPYC 9755, Intel Xeon).", "single points in r²SCAN, then r²SCAN+rVV10, then PBEsol, with the search for lower states, in our DFT code, 6 runs (106 atoms): 114 to 212 s each on 8 vCPUs (AMD EPYC 9755, Intel Xeon).", "single points in HSE06, then DD-PBE0, with the search for lower states, in our DFT code, 6 runs (106 atoms): 29 to 41 s each on one H100.", "relaxations of the film with the guest taken out, in r²SCAN at the searches' cutoff, in our DFT code, 2 runs (105 atoms): 283 to 348 s each on 4 vCPUs (AMD EPYC, AMD EPYC 9755)."]}